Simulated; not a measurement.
{"formula": "RbKNaH3", "space_group": "P2_1/m", "property": "spin–orbit splittings at the band edges", "method": {"name": "r²SCAN with spin–orbit coupling", "program": "dft", "known_error": "In our tests on 11 semiconductors with no atom heavier than tellurium, r²SCAN's split-off energies were typically 5% under the measured ones (in Carrier and Wei, arXiv:cond-mat/0403409), while its gaps are usually too narrow, and its spin splittings have had only one test against measurement (Sakano et al., arXiv:1205.3005)."}, "notes": ["The bands, and so the gap, were made self-consistent with spin–orbit coupling, with no atom moved.", "The crystal has an inversion, which with time reversal keeps every level twofold, so no band's spins are split.", "Coordinates of k are in the reciprocal axes of the conventional cell.", "The remaining notes are on the crystal's structure and ground state.", "The gap in r²SCAN is typically 20 to 30% too narrow, by our tests."], "structure": {"cell": {"a": 6.693, "b": 3.926, "c": 9.725, "beta": 101.05}, "sites": [["Rb", "2e", 0.1542, 0.25, 0.1839], ["K", "2e", 0.7368, 0.25, 0.4469], ["Na", "2e", 0.3707, 0.25, 0.8602], ["H", "2e", 0.0635, 0.25, 0.6763], ["H", "2e", 0.5411, 0.25, 0.675], ["H", "2e", 0.7083, 0.25, 0.0313]], "relaxed_in": "r²SCAN", "starting_structure": "a calculated one from the Alexandria database"}, "values": {"r²SCAN_gap_without_the_coupling_eV": 3.55, "r²SCAN_gap_with_the_coupling_eV": 3.55, "valence_top_at": "zone-boundary point k = (0.5, 0, −0.5)", "conduction_bottom_at": "zone-boundary point k = (0, 0, 0.5)", "valence_spin_splitting_meV": 0, "valence_spin_splitting_coefficient_α_eV_Å": 0, "conduction_spin_splitting_meV": 0, "conduction_spin_splitting_coefficient_α_eV_Å": 0}, "ground_state": {"method": "r²SCAN", "program": "dft", "energy_above_hull_meV_per_atom": 22, "magnetic_order": "none"}, "notes_on_the_results": {"notes": ["Without the coupling, neither edge is a threefold level that lies clear of the other bands, so no split-off energy is given."]}, "run_times": {"this_property": ["r²SCAN+SOC single point with band energies (12 atoms, 36 k-points, with a search for the band edges over many further k-points): 6 s on 16 vCPUs (Intel Xeon)."]}}